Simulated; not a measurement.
{"formula": "CsTiF4", "space_group": "P4/nmm", "property": "lattice thermal conductivity", "of": {"temperature_K": 300}, "method": {"name": "the phonons' Boltzmann equation with three-phonon, four-phonon and isotope scattering but none by spins, and wave-like tunnelling between branches, on forces from r²SCAN+U", "program": "The DFT code, phono3py 4.13 and FourPhonon 1.3, with our own scripts for the force constants", "known_error": "In our test of r²SCAN near 300 K on 7 crystals with such strongly damped phonons, it was typically a factor of 1.4 from the measured value, and mostly too low. None of those was a metal or a magnet, or held hydrogen."}, "notes": ["The conductivity is a mean over directions, for the perfect lattice as it is at 0 K, whether or not that survives to this temperature.", "The force constants were fitted to the forces in 58 randomly displaced supercells, with Born charges found by perturbation theory with PBEsol+U, on the crystal as relaxed in that, with a U of 4 eV on Ti.", "The forces are those of the antiferromagnetic state that was calculated, at 0 K. Heat that the spins carry is left out, and so is their scattering of phonons. That scattering would lower the lattice's part, above all where the spins are disordered. In our test at 300 K, MnF₂, MnO and MnTe, and NiO and Fe₂O₃ with a U, came out at 0.7 to 1.4 times their measured conductivities, but Cr₂O₃ at 3.4 times.", "The strongest bonds set the cubic forces' share, which says little of a loosely held atom.", "The carriers' medians are weighted by the heat that each mode carries, and that of the free path needn't be the product of the other two. These medians follow whichever modes still carry the heat, so more scattering can raise them.", "The carriers' speed along a direction is only its part that way, and the figures that name no direction are of the mean.", "Branches are counted from the lowest at each wavevector.", "The phonons' mesh has 343 wavevectors, and a listed mode's share of the heat is that of all its equivalent wavevectors together. The modes nearest Γ also stand for the longer waves that the mesh misses, so their shares, and those of the lowest frequencies, depend on the mesh. The four-phonon rates are sampled at random, so the lifetime and share of a mode that is scattered mostly that way can be far off.", "Tunnelling between branches is in the conductivity, and is left out of the shares of the heat and of the medians.", "An element's sites are numbered in the order in which the structure lists them.", "The heat capacity and the diffusivity too are the vibrations' alone.", "Wavevectors q are in the reciprocal axes of the conventional cell.", "The remaining notes are on the crystal's structure and ground state.", "In our tests on five chlorides and bromides, the gap in r²SCAN with a U was up to 1.5 eV too narrow. We have tested no fluoride, whose gap may be several eV too narrow.", "r²SCAN+U can choose the wrong magnetic order, or give one to a crystal that really has none.", "A U can give moments to a compound with one d electron that really has none, as it does the metal SrVO₃, and VO₂, whose ions really pair."], "caution": "Some of these results are doubtful; see the notes after them.", "values": {"conductivity_W_per_m_K": 1.3, "conductivity_by_axis_W_per_m_K": {"a": 1.6, "b": 1.6, "c": 0.65}, "isotopically_pure_conductivity_W_per_m_K": 1.3, "conductivity_in_100_nm_grains_W_per_m_K": 1.2, "conductivity_by_axis_within_one_100_nm_grain_W_per_m_K": {"a": 1.6, "b": 1.6, "c": 0.59}, "frequency_below_which_heat_is_carried_in_100_nm_grains_cm-1": {"50%": 254, "90%": 389}, "percent_of_heat_by_the_lowest_three_branches_in_100_nm_grains": 13, "lattice_thermal_diffusivity_mm2_per_s": 0.62, "isochoric_heat_capacity_MJ_per_m3_K": 2.09, "heat_carriers": {"median_free_path_nm": 1.6, "median_speed_km_per_s": 2.3, "median_lifetime_ps": 0.48, "percent_of_heat_capacity_that_carries_half_the_heat": 6.5}, "heat_carriers_along_the_best_direction": {"median_speed_km_per_s": 2.1, "median_lifetime_ps": 0.46, "percent_of_heat_capacity_that_carries_half_the_heat": 2.9}, "heat_carriers_along_the_worst_direction": {"median_speed_km_per_s": 1.7, "median_lifetime_ps": 2.0, "percent_of_heat_capacity_that_carries_half_the_heat": 0.46}, "frequency_below_which_heat_is_carried_cm-1": {"50%": 245, "90%": 385}, "percent_of_heat_by_frequency_cm-1": {"0 to 100": 33, "100 to 200": 12, "200 to 300": 20, "300 to 400": 27, "400 to 500": 2, "500 to 600": 3, "over 600": 3}, "percent_of_heat_by_branch": {"1": 9, "2": 5, "3": 1, "4": 5, "5": 1, "6": 2, "7 to 72": 78}, "modes_that_carry_the_most_heat": [{"branch": 4, "at": "q = (0, 0, 1/7)", "equivalent_wavevectors": 2, "frequency_cm-1": 29, "speed_km_per_s": 3.7, "lifetime_ps": 16, "percent_of_heat": 3.2}, {"branch": 1, "at": "q = (1/7, 0, 0)", "equivalent_wavevectors": 4, "frequency_cm-1": 11, "speed_km_per_s": 1.9, "lifetime_ps": 40, "percent_of_heat": 3.1}, {"branch": 2, "at": "q = (1/7, 0, 0)", "equivalent_wavevectors": 4, "frequency_cm-1": 12, "speed_km_per_s": 2.0, "lifetime_ps": 14, "percent_of_heat": 1.2}, {"branch": 1, "at": "q = (1/7, 0, 1/7)", "equivalent_wavevectors": 8, "frequency_cm-1": 18, "speed_km_per_s": 1.8, "lifetime_ps": 7.7, "percent_of_heat": 1.2}, {"branch": 1, "at": "q = (1/7, 1/7, 1/7)", "equivalent_wavevectors": 8, "frequency_cm-1": 25, "speed_km_per_s": 1.9, "lifetime_ps": 7.0, "percent_of_heat": 1.0}, {"branch": 2, "at": "q = (1/7, 0, 1/7)", "equivalent_wavevectors": 8, "frequency_cm-1": 23, "speed_km_per_s": 2.2, "lifetime_ps": 4.4, "percent_of_heat": 1.0}, {"branch": 51, "at": "q = (3/7, 1/7, 3/7)", "equivalent_wavevectors": 16, "frequency_cm-1": 277, "speed_km_per_s": 5.1, "lifetime_ps": 0.51, "percent_of_heat": 0.7}, {"branch": 51, "at": "q = (3/7, 1/7, 1/7)", "equivalent_wavevectors": 16, "frequency_cm-1": 277, "speed_km_per_s": 5.1, "lifetime_ps": 0.49, "percent_of_heat": 0.7}], "heat_capacity_weighted_anharmonic_linewidth_percent_of_frequency": 7.4, "cubic_forces_at_classical_thermal_displacements_percent_of_harmonic": 23, "four_phonon_percent_of_heat_carrying_phonons_scattering": 19, "tunnelling_percent_of_conductivity": 34}, "structure": {"origin_choice": 2, "cell": {"a": 7.994, "c": 6.478}, "sites": [["Cs", "2a", 0.75, 0.25, 0], ["Cs", "2c", 0.25, 0.25, 0.0618], ["Ti", "4e", 0, 0, 0.5], ["F", "8i", 0.25, 0.5047, 0.4389], ["F", "8j", 0.0369, 0.0369, 0.7848]], "relaxed_in": "r²SCAN+U (U = 1.4 eV on Ti)", "starting_structure": "a measured one from the Crystallography Open Database"}, "ground_state": {"method": "r²SCAN+U", "program": "dft", "energy_above_hull_meV_per_atom": 0, "magnetic_order": "antiferromagnetic"}, "notes_on_the_results": {"notes": ["The conductivity would be 21% higher without four-phonon scattering, and 2% lower in the relaxation-time approximation.", "Our own correction for the longest sound waves, which phono3py's mesh samples poorly, gives 4% of the conductivity.", "The grains' walls are taken to scatter every phonon. The conductivity in grains includes 0.44 W/(m K) of tunnelling, which was calculated again with the walls' scattering added to the modes' widths. The values by axis within one grain include tunnelling.", "Tunnelling isn't calculated again for the mean values without four-phonon scattering and with one isotope of each element, but is held at 0.44 W/(m K).", "By the fitted force constants, the lowest optical mode at Γ is 27 cm⁻¹, with 60% of its kinetic energy on F (53% on F1) and 40% on Cs (40% on Cs1); and the lowest mode of the waves that double the cell, at Z, is 34 cm⁻¹, moving the atoms mostly perpendicular to c, with 100% of its kinetic energy on F (96% on F1). Under 40 cm⁻¹ the fit can be off by tens of cm⁻¹, and can hide a weak instability. A mode can be low because its atoms are heavy, so these shares needn't show which atom is held most loosely.", "At 300 K its phonons are strongly damped. Heat then also shifts their frequencies, which is left out, and can change the value by a third or more.", "A separate calculation of its harmonic spectrum, by frozen waves, found no imaginary mode at its own wavevectors."]}, "run_times": {"this_property": ["Drawing of randomly displaced supercells: 2 s on 4 vCPUs (AMD EPYC).", "r²SCAN+U single point, 31 runs (spin-polarised): from 23 s (72 atoms, 4 k-points) to 2.5 min (120 atoms, 2×2×2 k-mesh) on 16 vCPUs, summing to 32 min.", "r²SCAN+U single point, 23 runs (spin-polarised): from 63 s (72 atoms, 4 k-points) to 7.7 min (96 atoms, 4 k-points) on 4 vCPUs, summing to 66 min.", "r²SCAN+U single point, 8 runs (spin-polarised): from 4 s (120 atoms, 2 k-points) to 6 s (120 atoms, 4 k-points) on one H100 GPU, summing to 40 s.", "PBEsol+U single point, 4 runs (24 atoms, spin-polarised): from 8 s (3×3×3 k-mesh, light settings) to 54 s (24 k-points) on 4 vCPUs, summing to 1.9 min.", "PBEsol+U single point (24 atoms, 96 k-points, spin-polarised): 15 s on 16 vCPUs (Intel Xeon).", "PBEsol+U search for the lowest filling of the orbitals, 2 runs (24 atoms, 8 k-points, spin-polarised, light settings): 22 s to 1.9 min each on 4 vCPUs.", "PBEsol+U relaxation (24 atoms, 24 k-points, spin-polarised, 5 steps): 24 s on 4 vCPUs (AMD EPYC 9R45).", "PBEsol+U single point with band energies, 2 runs (24 atoms, 96 k-points, spin-polarised): 24 s (bands at 4 k-points) and 88 s (bands at 36 k-points) on 4 vCPUs (Intel Xeon).", "PBEsol+U DFPT permittivity and Born charges with their ground state (24 atoms, 24 k-points, spin-polarised): 4.8 min on 4 vCPUs (AMD EPYC 9R45).", "phono3py and FourPhonon, phonon Boltzmann transport with three-phonon scattering and randomly sampled four-phonon processes, after a fit of force constants to given forces (24 atoms, 343 three-phonon q-points): 5.7 min on 16 vCPUs (AMD EPYC).", "Together these used 15 vCPU-hours and 40 s of an H100."]}}